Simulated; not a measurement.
{"formula": "K2La2PaSe6", "space_group": "C2/m", "property": "electric field gradients and quadrupole couplings", "method": {"name": "r²SCAN+rVV10", "program": "dft", "known_error": "In our tests on 74 crystals, none a known magnet or with a U, 83 quadrupole couplings lay typically 10% from the measured ones, but small ones can be far off, and in four salts with nearly degenerate d orbitals Fe's Mössbauer splittings were mostly 1.6 to 3 times too large."}, "notes": ["The gradients are for atoms at rest. Vzz is the tensor's principal value of largest size. A coupling is the size of eQVzz/h, for the isotope's tabulated quadrupole moment Q (Stone, IAEA, INDC(NDS)-0833, 2021). A site's number counts its element's sites in the structure's order.", "Spin–orbit coupling is left out, which can move the gradients at and beside Pa. In our tests it moved some heavy elements' by next to nothing, and Bi's in Bi₂Se₃ by over half.", "The gradients are those of the magnetic state, whose order, uneven filling of the orbitals or slight distortion can give a site a gradient or an asymmetry that the structure's symmetry forbids. Where it makes a site's atoms differ, the largest is given. An NQR line leaves out the hyperfine field of that order, which would split it.", "The remaining notes are on the crystal's structure and ground state.", "Few compounds of Pa have been made, so a missing competing phase is likelier than usual.", "A partly filled 5f shell has several states in r²SCAN, and a calculation can end in one that is up to 0.1 eV per atom above the lowest, with another gap and another ranking of the magnetic orders.", "r²SCAN puts the filled 5f levels of protactinium too high and the empty ones too low, so the real gap may be much wider than r²SCAN's.", "With spin–orbit coupling a gap in r²SCAN+rVV10 is usually too narrow, so it needn't be nearer the real one than the gap without.", "r²SCAN+rVV10 can choose the wrong magnetic order, or give one to a crystal that really has none."], "caution": "Some of these results are doubtful; see the notes after them.", "values": {"sites": {"K": {"Vzz_1e21_V_per_m2": -0.94, "asymmetry": 0.13, "isotope": "39K", "quadrupole_coupling_size_MHz": 1.37, "highest_NQR_line_MHz": 0.686}, "La": {"Vzz_1e21_V_per_m2": 5.56, "asymmetry": 0.08, "Vzz_axis": "at 62° to its shortest bond (to Se)", "isotope": "139La", "quadrupole_coupling_size_MHz": 27.7, "highest_NQR_line_MHz": 5.93}, "Pa": {"Vzz_1e21_V_per_m2": null}, "Se1": {"Vzz_1e21_V_per_m2": -1.66, "asymmetry": 0.41}, "Se2": {"Vzz_1e21_V_per_m2": 0.95, "asymmetry": 0.98}}}, "structure": {"cell": {"a": 7.56, "b": 12.969, "c": 8.001, "beta": 108.5}, "sites": [["K", "4g", 0, 0.1702, 0], ["La", "4h", 0, 0.3344, 0.5], ["Pa", "2c", 0, 0, 0.5], ["Se", "4i", 0.2456, 0, 0.2909], ["Se", "8j", 0.2296, 0.1608, 0.7089]], "relaxed_in": "r²SCAN+rVV10", "starting_structure": "a calculated one from the Alexandria database"}, "ground_state": {"method": "r²SCAN+rVV10", "program": "dft", "energy_above_hull_meV_per_atom": 45, "magnetic_order": "ferromagnetic", "kind_of_order_is_decided_in_this_method": false}, "notes_on_the_results": {"notes": ["In 10²¹ V/m², Vzz comes out as +8.58 (asymmetry 0.51) at Pa. That isn't given as a value, since the f shell may be partly filled, and this calculation can't be relied on for which of its orbitals are filled.", "Where the asymmetry is near 1, Vzz's sign and axis say little.", "The remaining notes are on the crystal's structure and ground state.", "The ground state's moments on protactinium are the spins alone, without the orbital moments that spin–orbit coupling brings. The real moments on protactinium, and their order, may be quite different, or they may vanish.", "The magnetic order is undecided, since the lowest states are too close to rank with confidence. The spins lie 7.5 Å or more apart and hardly couple, so they would be paramagnetic at all but the lowest temperatures."]}, "run_times": {"this_property": ["r²SCAN+rVV10 single point with electric field gradients (11 atoms, 108 k-points, spin-polarised): 71 s on 16 vCPUs (Intel Xeon)."]}}